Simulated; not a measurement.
{"step": "Ru(cymene)(tmm)* + O* → Ru(cyclo[C(C(CH3)2)CHCHC(CH3)CHCH])(tmm)* + OH*", "abbreviations": {"tmm": "trimethylenemethane, C4H6", "cymene": "p-cymene, C10H14"}, "face": "Ru(0001)", "about": "Part of a network of reactions for the thermal atomic layer deposition of Ru on itself. The slab was cut from the crystal at rev-vdW-DF2's lattice (a = 2.711, c = 4.276 Å), and is 6.4 Å thick, with its lowest 50% of atoms held. In rev-vdW-DF2's tests of this slab with Cl, CO and an adatom, a finer k-mesh than the energies' moved an energy of adsorption by up to 0.01 eV (0.5%), a wider cell (where the site was the same) by 0.01 eV (0.6%), and more held layers by 0.07 eV (3.3%), where the percentages are of those energies' mean size.", "method": "Plane-wave PAW DFT in our DFT code. rev-vdW-DF2 made the structures and vibrations, from starts that learned potentials proposed, and r²SCAN+rVV10, optB88-vdW and RPBE are single points on those structures. optB88-vdW is close kin to rev-vdW-DF2, so their agreement shows little, and RPBE has no dispersion, so it binds large fragments too weakly. A star marks what is adsorbed. Each fragment is alone in its cell on a clean face, where a film that grows is crowded and rough. Energies are electronic, with no zero-point energy unless they say so. The slab is Ru100, with its lowest 50 atoms held, in a cell of 1.59 nm² by 25 Å, with a dipole correction. Its k-mesh is 2×2 shifted for structures and 3×3 shifted for energies, which are extrapolated from a Gaussian smearing of 0.2 eV. Each energy had a search for lower electronic states. rev-vdW-DF2's also tested for a magnet, and the other methods have spin only where it found one. Wavenumbers are with the slab held still, so by the reduced mass the stretch of a bond to one of its atoms is too low, by up to about half where that atom is much the lighter. Reactants and products are each at their lowest found, and apart, from runs that aren't among those timed here. For a metal complex that any cycle doses, a whole silane, H2, O2, O3 and N2O, that is only among the forms in which it lands from the gas. Atoms count as bonded within 1.22 times the sum of their covalent radii plus 0.1 Å, and hollows of different stacking aren't told apart.", "search": "The learned potential PET-MAD began 18 scans and 40 guesses with the bonds half made, and refined the lowest, which it also tried at 24 other places. Another learned potential climbed from 32 copies of the lowest tops. DFT tried 3 of the lowest paths, and a lower one may exist. Moves between sites and conformers are taken to be faster than the step. One calculator jumped between all these structures, which is the likely cause of any warning on its trajectory's energy.", "known_errors": ["Against 15 barriers of small molecules on Ru, Rh, Ir and NiAl, derived from measurements (three are those of functionals that match molecular beams, one of them RPBE), the mean absolute error was 0.41 eV (46% of the mean size) in rev-vdW-DF2, 0.50 (55%) in r²SCAN+rVV10, 0.35 (39%) in optB88-vdW and 0.16 (18%) in RPBE. On average rev-vdW-DF2 put the 7 from the gas 0.56 eV (77%) too low, the 5 splittings on the surface 0.29 eV (31%) too low and the 3 recombinations 0.28 eV (22%) too high. In rev-vdW-DF2, 29 differences between them of over 0.2 eV (0.87 on average) were 58% off, and 86% had the right sign. So rev-vdW-DF2 missed our pass mark (0.2 eV and 25%, with differences under 50% off and 85% right in sign). RPBE met it. Trends between faces are barely tested. No measured case had a halogen, a precursor or a large ligand, or was on Mo or a silicide.", "In all 26 whole reactions that were checked against tabulated enthalpies (of metal halides, carbonyls and RuO₄), all four methods put the way from the gaseous precursor to the film too far uphill, by a mean 1.6 to 1.9 eV a molecule (47% to 57% of the mean size). Their spread doesn't show this error, and how it's shared among the steps is unknown.", "A random 162 steps were searched again on PET-MAD alone, about three times as hard and from another seed. In rev-vdW-DF2 its top was over 0.1 eV lower (about 14% of a typical barrier) in 24, and that much higher in 11. Only 10 of the lower ones were converged saddles that lead to the products, and those were at most 0.5 eV lower.", "As a test of the program alone, VASP made r²SCAN+rVV10 single points on the same structures for 1099 steps of smaller fragments without spin. Its barriers differed from our DFT code's by a mean 0.004 eV (0.6% of their mean size), and by at most 0.03."], "outcome": "On the lowest proposed path DFT couldn't converge this step's saddle, so the barrier is only an estimate, which may be too high or too low. The top is no stationary point: DFT relaxed it with its reacting coordinates held where PET-MAD's path was highest, and with springs on any other bond within the adsorbate that was about to part. ", "reaction_energy_eV": {"rev-vdW-DF2": -2.37, "r²SCAN+rVV10": -2.58, "optB88-vdW": -2.2, "RPBE": -1.57, "range": "1.01 eV, 46% of their mean size (0.38 eV without RPBE)", "signs": "agree"}, "in_rev-vdW-DF2": {"apart": {"Ru(cymene)(tmm)*": "C to 1 Ru (×3); H to 1 Ru", "O*": "O to 3 Ru", "Ru(cyclo[C(C(CH3)2)CHCHC(CH3)CHCH])(tmm)*": "Ru to 4 Ru; C to 1 Ru (×8)", "OH*": "O to 3 Ru"}, "at_the_top": {"bonds_to_the_slab_Å": {"C16–Ru(s)": [2.3], "C19–Ru(s)": [2.25], "C22–Ru(s)": [2.49], "H23–Ru(s)": [1.93], "C32–Ru(s)": [2.24], "O36–Ru(s)": [2.01, 2.01]}, "own_bonds_Å": {"Ru1–C2": 2.19, "Ru1–C5": 2.03, "C2–C5": 1.44, "Ru1–C6": 2.16, "C5–C6": 1.44, "Ru1–C9": 2.16, "C5–C9": 1.44, "Ru1–C16": 2.3, "C12–C16": 1.52, "Ru1–C17": 2.22, "C16–C17": 1.46, "Ru1–C19": 2.33, "C17–C19": 1.46, "Ru1–C21": 2.33, "C19–C21": 1.47, "C21–C22": 1.5, "C22–C24": 1.54, "C22–C28": 1.54, "Ru1–C32": 2.33, "C21–C32": 1.47, "Ru1–C34": 2.23, "C16–C34": 1.46, "C32–C34": 1.46}, "bader_charge_e": -0.83, "bader_charges_e": {"Ru1": 0.67, "C2": -0.14, "C5": -0.06, "C6": -0.13, "C9": -0.13, "C12": 0.03, "C16": -0.14, "C17": -0.13, "C19": -0.19, "C21": -0.09, "C22": -0.14, "C24": 0.02, "C28": 0.02, "C32": -0.19, "C34": -0.14, "O36": -0.91}, "work_function_eV": {"clean": 5.29, "with_it": 4.21}, "d_band_centre_of_the_bonded_atoms_when_clean_eV": -1.46, "largest_move_of_a_slab_atom_Å": 0.09, "wavenumbers_cm-1": "1403i 40 46 58 80 90 99 111 128 150 163 179 207 226 241 245 246 263 266 279 301 342 346 356 370 373 386 409 409 432 433 466 470 492 530 572 579 656 728 738 747 754 763 767 788 845 852 859 885 893 905 912 919 932 936 975 977 995 1009 1013 1025 1026 1051 1059 1094 1116 1128 1191 1215 1262 1276 1330 1331 1333 1336 1337 1344 1355 1380 1383 1399 1415 1426 1427 1431 1441 1444 1446 1453 2858 2886 2895 2919 2968 2977 2979 3021 3024 3025 3029 3029 3033 3038 3096 3097 3110 3112 3122"}}, "notes": ["Ru(cymene)(tmm)* is taken as it lands from the gas, with no full bond from its Ru to the slab. A form with one may be much lower, and may be the one in which it lands on another face.", "Whatever has over nine atoms other than H is in a wider cell than the rest. Each energy is taken against its own cell's clean slab."], "doubts": ["Some of these results are doubtful; see the notes after them."], "notes_on_the_results": {"doubts": ["Ru(cyclo[C(C(CH3)2)CHCHC(CH3)CHCH])(tmm)* has a ring that lies on the slab, and holds its Ru by only one carbon, so it's well on the way to splitting."]}, "run_times": ["a search for a fragment's poses with the learned potential PET-MAD (135 atoms): 1,266 s on 16 vCPUs (AMD EPYC).", "a search for a step's saddles with the learned potential PET-MAD (136 atoms): 2,753 s on 16 vCPUs (Intel Xeon).", "rev-vdW-DF2 search for a saddle and its ends in our DFT code, with the learned potential PET-MAD choosing the steps (136 atoms): 12,552 s on 16 vCPUs (AMD EPYC).", "rev-vdW-DF2 relaxation of a slab in our DFT code (100 atoms): 82 s on 16 vCPUs (AMD EPYC).", "rev-vdW-DF2 single point on a slab in our DFT code, with a search for lower electronic states, 2 runs (100 atoms): 47 to 779 s each on 16 vCPUs (AMD EPYC).", "r²SCAN+rVV10 single point on a slab in our DFT code, with a search for lower electronic states, 2 runs (100 to 136 atoms): 266 to 1,058 s each on 16 vCPUs (AMD EPYC).", "optB88-vdW single point on a slab in our DFT code, with a search for lower electronic states, 2 runs (100 to 136 atoms): 78 to 153 s each on 16 vCPUs (AMD EPYC).", "RPBE single point on a slab in our DFT code, with a search for lower electronic states, 2 runs (100 to 136 atoms): 54 to 151 s each on 16 vCPUs (AMD EPYC).", "searches for saddles and their ends with a learned potential, and not DFT (136 atoms): 25 s on one shared H100.", "a run of our DFT code that needed more memory (136 atoms): 2,453 s on 16 vCPUs (Intel Xeon).", "rev-vdW-DF2 single point on a slab in our DFT code, with a search for lower electronic states (136 atoms): 545 s on 32 vCPUs (Intel Xeon).", "rev-vdW-DF2 force constants of an adsorbate by finite differences in our DFT code, 6 runs (136 atoms): 1,528 to 2,810 s each on 16 vCPUs (AMD EPYC, Intel Xeon)."]}